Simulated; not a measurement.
{"formula": "Pt2Ag3Au3", "space_group": "Immm", "property": "optical response and colour of a metal", "method": {"name": "r²SCAN", "program": "dft", "known_error": "In our tests on 21 metals, its reflectance near 633 nm missed the measured one by 4 percentage points in the median, but by 19 to 28 in copper, TiN and AuAl₂, and in an earlier test by 38 in VN."}, "notes": ["The spectrum is that of independent particles, without local fields or spin–orbit coupling. The free electrons' damping isn't calculated, but taken as 0.1 eV. The transitions between bands are smeared by 0.1 eV, and their lifetimes, which would smooth peaks and dips, are left out.", "A reflectance is a flat surface's at normal incidence, and the colour is that of its mirror reflection in daylight. They and ε are means over polarisations. The film is free-standing and has that mean ε, and the sunlight is AM1.5G. The sphere is far smaller than the wavelength, and a value for a range is a mean over photon energy.", "r²SCAN puts the filled d bands of Ag and Au too high, so any transitions from them begin too low, in a true metal by some tenths of an eV.", "The lowest plasmon is taken as the first energy at which ε₁ rises through zero with an ε₂ under 2, or under 5 if that zero is sharp. The strongest peak of energy loss can lie far higher. Over 8 eV ε₁ often grazes zero, so the plasmon can be many eV wide, and another zero could have counted. Its energy hasn't been tested against measurement."], "structure": {"cell": {"a": 4.019, "b": 4.091, "c": 16.29}, "sites": [["Pt", "4i", 0, 0, 0.2506], ["Ag", "2a", 0, 0, 0], ["Ag", "4j", 0.5, 0, 0.1278], ["Au", "2c", 0.5, 0.5, 0], ["Au", "4j", 0.5, 0, 0.3725]], "relaxed_in": "r²SCAN", "starting_structure": "a calculated one from the Alexandria database"}, "values": {"unscreened_plasma_energy_of_free_electrons_eV": 6.42, "least_unscreened_plasma_energy_over_polarisations_eV": 6.16, "polarisation_of_plasmon_and_onset": "none, as they are those of the mean ε", "lowest_plasmon_eV": 22.21, "interband_onset_eV": null, "reflectance_percent": {"450 nm": 57, "550 nm": 60, "633 nm": 67, "650 nm": 69}, "permittivity_at_633_nm": {"ε1": -11, "ε2": 13}, "interband_ε2": {"0.5 eV": 69, "0.75 eV": 33, "1 eV": 23, "1.25 eV": 20, "1.5 eV": 19, "2 eV": 12, "3 eV": 8.9, "5 eV": 4.9}, "plasmonic_quality_−ε1/ε2_at_633_nm": 0.86, "colour_CIELAB": {"L*": 82, "a*": 2, "b*": 4, "C*": 5}, "sunlight_absorbed_by_an_opaque_piece_percent": 30, "daylight_through_a_10_nm_film_percent": 31, "width_of_hyperbolic_range_eV": 0.0, "absorption_of_a_small_sphere_in_water_um2_per_um3": {"400 to 700 nm": 22, "700 to 1350 nm": 4.2}, "mean_interband_ε2_from_800_to_2500_nm": 29}, "ground_state": {"method": "r²SCAN", "program": "dft", "energy_above_hull_meV_per_atom": 35, "magnetic_order": "none"}, "notes_on_the_results": {"notes": ["The free electrons' plasma energy is 6.42 eV (6.7 along a, 6.2 along b and 6.4 along c). The mean ε₁ first rises through zero at 6.00 eV, but with an ε₂ of 4.1 that is too damped to count as a plasmon. With such a loss a zero counts only if its width is under a fifth of its energy, and this one's width is more than that energy. The lowest zero that is sharp, or has little loss, is the plasmon at 22.21 eV.", "The mean ε₂ of the transitions between bands is already over 1 at 0.3 eV, the lowest energy that is looked at, so no onset is given. A clear window, in which it stays under 1 just above the plasmon, is looked for only where the plasmon lies under 5 eV.", "At 633 nm, by axis, ε is −14 + 13i along a, −13 + 14i along b and −6.1 + 12i along c. Depending on the polarisation, it reflects 73% along a, 71% along b and 58% along c, a contrast of 15 points.", "The absorption of a small sphere of it in water has no strong, clear peak between 0.5 and 5 eV, but rises to 85 μm² per μm³ by 5 eV. The sphere's plasmon needs ε₁ near −3.5 and a small ε₂.", "From 5.96 eV to 6.54 eV, ε₁ is negative for one polarisation and positive for another. But to count as hyperbolic it has to be larger in size than ε₂ in both, and no such range is 0.05 eV wide. Within that stretch it comes nearest at 6.32 eV, where ε is −0.07 + 4.1i along a, 0.09 + 4.0i along b and 0.20 + 3.8i along c."]}, "run_times": {"this_property": ["r²SCAN single point with independent-particle optics (8 atoms, 512 k-points, 128 bands, k·p interpolation between the k-points): 2.3 min on 4 vCPUs (AMD EPYC)."]}}